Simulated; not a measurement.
{"formula": "Sc4TaCo5", "space_group": "P4/mmm", "property": "orbital make-up of the electronic states", "method": {"name": "r²SCAN, with Löwdin's projections of the states", "program": "our DFT code", "known_error": "In our tests on 61 crystals, our DFT code and VASP agreed within 0.05 eV on a centre and 1 point on a share nine times in ten, but another choice of orbitals often changes a share by 10 to 60% of itself, and typically moves a centre by 0.1 eV, or by 0.3 for an early metal's d and 0.7 for a metal's p."}, "notes": ["Our DFT code projects the states on free atoms' orbitals, made orthogonal by Löwdin's method, and our own script averages over energy, so counts and shares are approximate.", "A shell's centre is the mean energy of the middle 80% of its filled states, over all its element's atoms, and its marks are the means around their 10% and 90% points. Its count includes its share of the bonds, so a formally empty shell has one too.", "Energies are from the Fermi level, and states are counted down to −12 eV, or −17 for Sc 3d and Ta 5d. A shell may have gaps between its marks, so its centre is a mean and needn't be a level. Weight in a distant band can pull a mark far out, and the centre too.", "Densities of states are of both spins, and are converged to about 5%, except beside narrow peaks and in dips. Those at the Fermi level are averaged over about 0.1 eV, so beside a steep edge they take in its tail.", "The rest of the states lies in shells that aren't named, such as most elements' outer s, or in no orbital, as between the atoms. Most metals' empty p shells aren't projected on, so their neighbours' counts and shares take in part of that weight.", "The d shell of Sc is wide enough to take in part of the neighbours' states, so its weight in the filled states and at the Fermi level can be too high.", "These states are calculated without spin–orbit coupling, which would split Ta 5d.", "The remaining notes are on the crystal's structure and ground state.", "r²SCAN puts the magnetic metals Cr, Fe and Co too low in energy beside many of their compounds, so one that has been made can seem unstable, most of all where that element is among its competing phases.", "r²SCAN can give a metal moments that are too large, or that the real one lacks, and can choose the wrong order."], "caution": "The crystal's structure or ground state is in some doubt; see the notes after the results.", "structure": {"cell": {"a": 3.119, "c": 15.793}, "sites": [["Sc", "2g", 0, 0, 0.2017], ["Sc", "2g", 0, 0, 0.4004], ["Ta", "1a", 0, 0, 0], ["Co", "1d", 0.5, 0.5, 0.5], ["Co", "2h", 0.5, 0.5, 0.0881], ["Co", "2h", 0.5, 0.5, 0.2979]], "relaxed_in": "r²SCAN", "starting_structure": "a calculated one from the Alexandria database"}, "values": {"filled_shells": {"Sc 3d": {"electrons_per_atom": 2.0, "centre_eV": -1.75, "lower_mark_eV": -3.4, "upper_mark_eV": -0.6}, "Ta 5d": {"electrons_per_atom": 4.1, "centre_eV": -2.94, "lower_mark_eV": -4.8, "upper_mark_eV": -0.9}, "Co 3d": {"electrons_per_atom": 7.9, "centre_eV": -1.96, "lower_mark_eV": -3.4, "upper_mark_eV": -0.9}}, "states_at_the_fermi_level_per_eV_per_atom": 0.4, "mean_states_per_eV_per_atom_in_ranges_from_the_fermi_level": {"−1.5 to 0 eV": 1.27, "−0.3 to 0 eV": 0.39, "0 to 0.3 eV": 0.42, "0 to 1.5 eV": 0.58}, "shares_at_the_fermi_level_percent": {"Sc 3d": 31, "Co 3d": 22, "Ta 5d": 15, "the rest": 32}, "states_at_the_fermi_level_per_eV_per_atom_of_its_element": {"Sc 3d": 0.31, "Ta 5d": 0.6, "Co 3d": 0.18}}, "ground_state": {"method": "r²SCAN", "program": "our DFT code", "energy_above_hull_meV_per_atom": 16, "magnetic_order": "antiferromagnetic", "kind_of_order_is_decided_in_this_method": false}, "notes_on_the_results": {"notes": ["Within 1.5 eV of the Fermi level the density of states, per eV and atom and averaged over about 0.1 eV, is highest (2.37) at the lower end of that range. Within 1.5 eV of the Fermi level it is lowest (0.31) at +0.80 eV.", "The remaining notes are on the crystal's structure and ground state.", "The magnetic order is undecided, since the lowest states are too close to rank with confidence."]}, "run_times": {"this_property": ["Our DFT code, r²SCAN single point with density of states (20 atoms, 363 k-points, 1,323-point k-mesh for the density of states, spin-polarised): 82 s on 16 vCPUs (AMD EPYC)."]}}